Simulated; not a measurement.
{"formula": "LiI", "space_group": "Fm-3m", "property": "relaxed structure and ground state", "method": {"name": "B3LYP", "program": "dft", "in_general": "The crystal is relaxed with density functional theory in a plane-wave PAW code, using B3LYP, a hybrid functional that was fitted to molecules, with a fifth of exact exchange, with spin. DFT starts from a learned potential's guess (PET-MAD or PET-OMat) where that lies near the starting structure, and from the starting structure too where the guess goes far. A few collinear magnetic orders are tried wherever a moment survives, and the relaxation keeps the starting symmetry unless such an order lowers it. All this is at 0 K, for perfectly ordered crystals, without zero-point energy, spin–orbit coupling, a Hubbard U or long-range dispersion forces. Here r²SCAN relaxes each crystal first and searches its magnetic orders. B3LYP then relaxes it again on a coarser k-mesh, and its energy is corrected to the usual mesh by the change that r²SCAN shows between the two. In HSE06, where we tested it, that leaves an error of about 2 meV per atom in an insulator, and up to 20 in a metal. Where both functionals give a crystal no moments and a gap of over 0.15 eV, and r²SCAN shows that the coarser mesh displaces its structure, that is corrected in the same way.", "caveats": ["Spin–orbit coupling, which is left out, may narrow this gap. In our tests on 207 iodides, pooled over methods from PBE and r²SCAN to hybrids and G₀W₀, it took 0.2 eV off the gap in the median, and up to 0.5."]}, "values": {"volume_Å3_per_atom": 28.71, "density_g_per_cm3": 3.87, "formation_energy_eV_per_atom": -1.379, "band_gap_eV": 5.56, "least_direct_gap_eV": 5.56, "magnetic_order": "none"}, "structure": {"cell": {"a": 6.124}, "sites": [["Li", "4a", 0, 0, 0], ["I", "4b", 0.5, 0.5, 0.5]], "relaxed_in": "B3LYP", "starting_structure": "a measured one from the Crystallography Open Database", "before_relaxation": {"space_group": "Fm-3m", "cell": {"a": 6}, "sites": [["Li", "4a", 0, 0, 0], ["I", "4b", 0.5, 0.5, 0.5]]}}, "measured": ["Measured at an unlisted temperature: a = 6.000 Å (Wyckoff, Crystal Structures, volume 1, 1963; COD 9008669). The relaxed volume is 6.3% larger."], "notes_on_the_results": {"notes": ["Relaxed LiI: space group Fm-3m, 2 atoms in the primitive cell, 28.71 Å³ per atom, 3.87 g/cm³", "Neighbours: Li has 6 I at 3.06 Å [LiI₆ octahedron]. I has 6 Li at 3.06 Å.", "Formation energy: −1.379 eV per atom, from bcc Li (space group Im-3m) and solid I₂ (space group Cmce).", "Magnetism: no moments.", "r²SCAN had relaxed the crystal to 27.26 Å³ per atom.", "Band gap (B3LYP): 5.56 eV, direct, at Γ. The valence bands are as high at a point near k = (0.17, 0.17, 0), to within 0.01 eV. Spin–orbit coupling, which is left out, may narrow this gap. In our tests on 207 iodides, pooled over methods from PBE and r²SCAN to hybrids and G₀W₀, it took 0.2 eV off the gap in the median, and up to 0.5. On this structure r²SCAN's gap is 4.91 eV, and direct. Here k is in the reciprocal axes of the conventional cell."]}, "run_times": {"this_calculation": ["r²SCAN single point, 4 runs (2 atoms): from 1 s (9×9×9 k-mesh) to 8 s (6×6×6 k-mesh, spin-polarised) on 4 vCPUs (Intel Xeon), summing to 16 s.", "r²SCAN relaxation (2 atoms, 6×6×6 k-mesh, 3 steps): 2 s on 4 vCPUs (Intel Xeon).", "B3LYP relaxation (2 atoms, 4×4×4 k-mesh, 3 steps): 5 s on 16 vCPUs (AMD EPYC).", "r²SCAN single point with band energies, 2 runs (2 atoms, 6×6×6 k-mesh): 1 s (bands at 11 k-points) and 2 s (bands at 45 k-points) on 4 vCPUs (Intel Xeon).", "B3LYP single point with band energies (2 atoms, 5×5×5 k-mesh, bands at 3 k-points): 4 s on 16 vCPUs (AMD EPYC).", "Together these used 3.8 vCPU-minutes."]}}